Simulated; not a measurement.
{"formula": "Sc2MgHf", "space_group": "P4/mmm", "property": "Bader charges", "method": {"name": "r²SCAN, with Bader's analysis of the density", "program": "our DFT code", "known_error": "In our tests on over 100 crystals, our DFT code's and VASP's mean charges of an element differed by 0.01 e in the median, and by about 0.3 e at most, in perchlorates, where our DFT code's match a calculation with all the electrons."}, "notes": ["A Bader charge is not an oxidation state: in a salt it's usually smaller, and in an alloy it also counts how the atoms share the space.", "Our own script averages the atoms' charges, and gives any maximum of the density on a bond between two like atoms of a non-metal or metalloid to those atoms.", "Electrons between the atoms, as in an electride, count as an atom's unless the density has a maximum there.", "The values leave out spin–orbit coupling."], "values": {"mean_charges_e": {"Sc": 1.03, "Mg": -0.53, "Hf": -1.54}, "mean_basin_volumes_Å3": {"Sc": 16.0, "Mg": 26.6, "Hf": 35.2}}, "structure": {"cell": {"a": 3.249, "c": 8.873}, "sites": [["Sc", "2g", 0, 0, 0.2567], ["Mg", "1c", 0.5, 0.5, 0], ["Hf", "1d", 0.5, 0.5, 0.5]], "relaxed_in": "r²SCAN", "starting_structure": "a calculated one from the Open Quantum Materials Database"}, "ground_state": {"method": "r²SCAN", "program": "our DFT code", "energy_above_hull_meV_per_atom": 5, "magnetic_order": "none"}, "run_times": {"this_property": ["Our DFT code, r²SCAN single point with Bader charges (4 atoms, 2,250 k-points): 30 s on 4 vCPUs (AMD EPYC)."]}}